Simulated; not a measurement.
{"formula": "Zr2MnZn3", "space_group": "R-3m", "property": "magnetocrystalline anisotropy and orbital moments", "method": {"name": "r²SCAN with spin–orbit coupling, in the projected form, by second variation, summed by tetrahedra", "program": "dft", "known_error": "On 20 ferromagnetic metals in our tests, given their measured structures and orders, it had the measured easy direction for 16 and the anisotropy constant within a factor of two for 10, but another order can reverse its sign. r²SCAN has no unique form for spins that can tilt. On 60 random magnets with small cells, in the DFT code but with smearing, older PAW data and coarser k-meshes, the spin–orbit part in its multicollinear form, which we trust less, differed from the projected form's by a median of 21%, and had the other sign for 6. In the projected form, second variation came within 10% of self-consistent runs for 56 of the 58 of those that had both."}, "notes": ["The anisotropy is for 0 K, and includes the dipolar energy. We haven't tested the orbital moments against measurements.", "The remaining notes are on the crystal's structure and ground state.", "r²SCAN can give a metal moments that are too large, or that the real one lacks, and can choose the wrong order."], "values": {"anisotropy_constant_MJ_per_m3": 0.26, "anisotropy_energy_meV_per_magnetic_atom": 0.16, "easy_axis": "c", "direction_is_clear_of_the_k_point_error": true, "orbital_moments_μB": {"spins along c": {"Zr": -0.025}, "spins along a": {"Zr": -0.023}}}, "structure": {"cell": {"a": 5.199, "c": 12.846}, "sites": [["Zr", "6c", 0, 0, 0.3723], ["Mn", "3a", 0, 0, 0], ["Zn", "9d", 0.5, 0, 0.5]], "relaxed_in": "r²SCAN", "starting_structure": "a calculated one from the Alexandria database"}, "ground_state": {"method": "r²SCAN", "program": "dft", "energy_above_hull_meV_per_atom": 0, "magnetic_order": "antiferromagnetic"}, "notes_on_the_results": {"notes": ["In the calculated order, spins are parallel out to 5.20 Å, and opposed in all of the Mn–Mn pairs at 5.23 Å and in all at 7.37 Å. The real crystal's pattern can be another.", "Spin–orbit coupling is added to the collinear state by second variation. In r²SCAN the spin moments within atomic spheres are Zr ±0.63, Mn ±3.63 μB. The magnetic atoms are taken to be those of Mn.", "The easy axis is c. Spins at right angles to it, along a, cost 0.161 meV per magnetic atom more, so K = 0.257 MJ/m³, to within about 0.010 from the k-points and how they are summed.", "In meV per magnetic atom, the energy along a less that along c is made of +0.113 from spin–orbit coupling in second variation with smearing, +0.012 from removing the smearing and +0.036 from the dipolar fields between the atoms (without a sample's shape). Half the change in each element's spin–orbit energy is Zr +0.122, Mn −0.029, Zn +0.021. That splits what two elements cause together equally between them, and would add up to the first part if second order were exact.", "Orbital moments are means over a site's atoms, projected on orthogonalised (Löwdin) atomic orbitals, in second variation, and positive where parallel to the atom's spin.", "The dipolar part is summed over the spin density of the run without spin–orbit coupling. It leaves out each atom's field on itself, taking an atom to be all the points that lie nearest to it.", "In its projected form, r²SCAN sees the spin density only along the direction that is being tested, so a tilt of the spins away from that direction has no exchange field.", "The finest k-mesh has 1,568 points. The directions' energies are summed on it by tetrahedra, which have no smearing but converge more slowly with the k-mesh. The density, the spin and orbital moments and the elements' shares have a Gaussian smearing of 0.1 eV. The PAW data and the cutoff, of 528 eV, are the defaults of the DFT code."]}, "run_times": {"this_property": ["r²SCAN single point (12 atoms, 196 k-points, spin-polarised): 15 s on 4 vCPUs (Intel Xeon).", "NumPy and SciPy, dipolar sum over the spin density: 4 s on 4 vCPUs (Intel Xeon).", "r²SCAN single point with force-theorem magnetic anisotropy, continued from the converged state (12 atoms, 196 k-points, 1,568-point k-mesh for the non-self-consistent bands, spin-polarised): 2.9 min on 4 vCPUs (Intel Xeon).", "Together these used 13 vCPU-minutes."]}}